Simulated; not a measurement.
{"step": "CHCCHCCH* → CHCCH* + CHC*", "face": "Mo(321)", "about": "Part of a network of reactions for the thermal atomic layer deposition of Mo on itself. The slab was cut from the crystal at rev-vdW-DF2's lattice (a = 3.149 Å), and is 8.2 Å thick, with its lowest 45% of atoms held. It has narrow (110) terraces, between close-packed steps. In rev-vdW-DF2's tests of this slab with Cl, CO and an adatom, a finer k-mesh than the energies' moved an energy of adsorption by up to 0.02 eV (0.9%), a wider cell (where the site was the same) by 0.010 eV (0.5%), and more held layers by 0.007 eV (0.4%), where the percentages are of those energies' mean size.", "method": "Plane-wave PAW DFT in our DFT code. rev-vdW-DF2 made the structures and vibrations, from starts that learned potentials proposed, and r²SCAN+rVV10, optB88-vdW and RPBE are single points on those structures. optB88-vdW is close kin to rev-vdW-DF2, so their agreement shows little, and RPBE has no dispersion, so it binds large fragments too weakly. A star marks what is adsorbed. Each fragment is alone in its cell on a clean face, where a film that grows is crowded and rough. Energies are electronic, with no zero-point energy unless they say so. The slab is Mo66, with its lowest 30 atoms held, in a cell of 1.11 nm² by 25 Å, with a dipole correction. Its k-mesh is 2×2 shifted for structures and 3×3 for energies, which are extrapolated from a Gaussian smearing of 0.2 eV. Each energy had a search for lower electronic states. rev-vdW-DF2's also tested for a magnet, and the other methods have spin only where it found one. Wavenumbers are with the slab held still, so by the reduced mass the stretch of a bond to one of its atoms is too low, by up to about half where that atom is much the lighter. Reactants and products are each at their lowest found, and apart, from runs that aren't among those timed here. Atoms count as bonded within 1.22 times the sum of their covalent radii plus 0.1 Å, and hollows of different stacking aren't told apart.", "search": "The learned potential PET-MAD began 18 scans and 40 guesses with the bonds half made, and refined the lowest, which it also tried at 24 other places. Another learned potential climbed from 32 copies of the lowest tops. DFT tried 3 of the lowest paths, and a lower one may exist. Moves between sites and conformers are taken to be faster than the step. One calculator jumped between all these structures, which is the likely cause of any warning on its trajectory's energy.", "known_errors": ["Against 15 barriers of small molecules on Ru, Rh, Ir and NiAl, derived from measurements (three are those of functionals that match molecular beams, one of them RPBE), the mean absolute error was 0.41 eV (46% of the mean size) in rev-vdW-DF2, 0.50 (55%) in r²SCAN+rVV10, 0.35 (39%) in optB88-vdW and 0.16 (18%) in RPBE. On average rev-vdW-DF2 put the 7 from the gas 0.56 eV (77%) too low, the 5 splittings on the surface 0.29 eV (31%) too low and the 3 recombinations 0.28 eV (22%) too high. In rev-vdW-DF2, 29 differences between them of over 0.2 eV (0.87 on average) were 58% off, and 86% had the right sign. So rev-vdW-DF2 missed our pass mark (0.2 eV and 25%, with differences under 50% off and 85% right in sign). RPBE met it. Trends between faces are barely tested. No measured case had a halogen, a precursor or a large ligand, or was on Mo or a silicide.", "A random 162 steps were searched again on PET-MAD alone, about three times as hard and from another seed. In rev-vdW-DF2 its top was over 0.1 eV lower (about 14% of a typical barrier) in 24, and that much higher in 11. Only 10 of the lower ones were converged saddles that lead to the products, and those were at most 0.5 eV lower.", "As a test of the program alone, VASP made r²SCAN+rVV10 single points on the same structures for 1099 steps of smaller fragments without spin. Its barriers differed from our DFT code's by a mean 0.004 eV (0.6% of their mean size), and by at most 0.03."], "outcome": "The top is a saddle that was converged on DFT's forces, with a negative curvature along its mode. DFT relaxations from its two sides gave the structures before and after it. Those could stop at 0.05 eV/Å, so either may be a shelf and no true minimum.", "top_above_the_reactants_eV": {"rev-vdW-DF2": 0.81, "r²SCAN+rVV10": 0.88, "optB88-vdW": 0.93, "RPBE": 1.02, "range": "0.21 eV, 23% of their mean size (0.12 eV without RPBE)"}, "reaction_energy_eV": {"rev-vdW-DF2": -0.56, "r²SCAN+rVV10": -0.71, "optB88-vdW": -0.52, "RPBE": -0.51, "range": "0.20 eV, 35% of their mean size (0.19 eV without RPBE)", "signs": "agree"}, "rates": {"about": "By transition-state theory, at kT/h over the highest in free energy of the top and the two sides, with no tunnelling, diffusion or count of equivalent paths. Where two fragments meet, a constant is per site, and is to be multiplied by both coverages. The adsorbate's atoms vibrate harmonically on a rigid slab, with imaginary modes and those under 50 cm⁻¹ raised to that, which understates the entropy of what is loosely bound.", "°C": [200, 300, 400], "forward": {"rev-vdW-DF2_zero_point_change_to_the_top_eV": -0.11, "rev-vdW-DF2_prefactor_over_the_top_at_300_°C_per_s": "1.2e+13", "log10_rate_constant_per_s": {"rev-vdW-DF2": [5.6, 6.9, 7.9], "r²SCAN+rVV10": [4.8, 6.4, 7.4], "optB88-vdW": [4.2, 5.8, 7.0], "RPBE": [3.3, 5.1, 6.3], "range": [2.3, 1.8, 1.6], "range_without_RPBE": [1.4, 1.1, 0.9]}}, "backward": {"rev-vdW-DF2_zero_point_change_to_the_top_eV": -0.01, "rev-vdW-DF2_prefactor_over_the_top_at_300_°C_per_s": "7.8e+12", "log10_rate_constant_per_s": {"rev-vdW-DF2": [-1.6, 0.9, 2.7], "r²SCAN+rVV10": [-3.8, -0.9, 1.2], "optB88-vdW": [-2.5, 0.3, 2.2], "RPBE": [-3.3, -0.5, 1.6], "range": [2.2, 1.8, 1.5], "range_without_RPBE": [2.2, 1.8, 1.5]}}}, "in_rev-vdW-DF2": {"apart": {"CHCCHCCH*": "C to 2 Mo (×2); C to 1 Mo; C to 4 Mo; C to 3 Mo", "CHCCH*": "C to 2 Mo; C to 3 Mo (×2); H to 1 Mo", "CHC*": "C to 4 Mo; C to 3 Mo"}, "along_the_path": {"before": {"eV_against_the_top_on_the_structures_mesh": -0.31, "parting_C3–C4_Å": 1.52, "bonded": "C to 3 Mo (×3); C to 4 Mo (×2)"}, "top": {"eV_against_the_top_on_the_structures_mesh": 0.0, "parting_C3–C4_Å": 1.95, "bonded": "C to 3 Mo (×3); C to 4 Mo (×2)"}, "after": {"eV_against_the_top_on_the_structures_mesh": -0.56, "parting_C3–C4_Å": 2.69, "bonded": "C to 3 Mo (×3); C to 4 Mo (×2)"}}, "at_the_top": {"bonds_to_the_slab_Å": {"C1–Mo(s)": [2.2, 2.31, 2.33], "C3–Mo(s)": [2.15, 2.19, 2.26, 2.34], "C4–Mo(s)": [2.27, 2.37, 2.6], "C6–Mo(s)": [2.21, 2.29, 2.3, 2.4], "C7–Mo(s)": [2.18, 2.26, 2.39]}, "own_bonds_Å": {"C1–H2": 1.1, "C1–C3": 1.44, "C4–H5": 1.1, "C4–C6": 1.49, "C6–C7": 1.46, "C7–H8": 1.1}, "bader_charge_e": -2.77, "bader_charges_e": {"C1": -0.6, "H2": 0.06, "C3": -0.73, "C4": -0.39, "H5": 0.06, "C6": -0.61, "C7": -0.61, "H8": 0.06}, "work_function_eV": {"clean": 4.45, "with_it": 4.17}, "d_band_centre_of_the_bonded_atoms_when_clean_eV": -0.2, "largest_move_of_a_slab_atom_Å": 0.14, "wavenumbers_cm-1": "355i 242 265 291 321 346 359 399 421 452 484 516 705 716 767 798 936 964 1068 1101 1148 2954 2968 2976", "structure_Å": "C1 0.00 0.00 0.60; H2 -0.36 0.25 1.61; C3 0.21 -1.37 0.21; C4 1.02 -2.95 1.02; H5 1.12 -2.66 2.08; C6 2.28 -3.09 0.24; C7 3.65 -3.49 0.50; H8 3.91 -3.92 1.48; Mo(s) -1.13 -0.49 -1.38; Mo(s) -0.17 1.94 -0.64; Mo(s) 1.80 0.12 -0.67; Mo(s) 1.00 -2.37 -1.52; Mo(s) -1.15 -3.07 0.07; Mo(s) 0.82 -4.98 0.04; Mo(s) 2.91 -4.32 -1.47; Mo(s) 3.84 -1.67 -0.68; Mo(s) 5.75 -3.66 -0.63"}}, "run_times": ["a search for a fragment's poses with the learned potential PET-MAD (74 atoms): 309 s on 16 vCPUs (Intel Xeon).", "a search for a step's saddles with the learned potential PET-MAD (74 atoms): 273 s on 16 vCPUs (AMD EPYC).", "rev-vdW-DF2 search for a saddle and its ends in our DFT code, with the learned potential PET-MAD choosing the steps (74 atoms): 546 s on 16 vCPUs (AMD EPYC).", "rev-vdW-DF2 relaxation of a slab in our DFT code (66 atoms): 29 s on 16 vCPUs (AMD EPYC).", "rev-vdW-DF2 single point on a slab in our DFT code, with a search for lower electronic states, 3 runs (66 to 74 atoms): 16 to 599 s each on 16 vCPUs (AMD EPYC, Intel Xeon).", "r²SCAN+rVV10 single point on a slab in our DFT code, with a search for lower electronic states, 2 runs (66 to 74 atoms): 117 to 537 s each on 16 vCPUs (AMD EPYC, Intel Xeon).", "optB88-vdW single point on a slab in our DFT code, with a search for lower electronic states, 2 runs (66 to 74 atoms): 36 to 165 s each on 16 vCPUs (AMD EPYC, Intel Xeon).", "RPBE single point on a slab in our DFT code, with a search for lower electronic states, 2 runs (66 to 74 atoms): 34 to 55 s each on 16 vCPUs (AMD EPYC, Intel Xeon).", "searches for saddles and their ends with a learned potential, and not DFT (74 atoms): 29 s on one shared H100.", "rev-vdW-DF2 force constants of an adsorbate by finite differences in our DFT code, 2 runs (74 atoms): 336 to 365 s each on 16 vCPUs (AMD EPYC)."]}